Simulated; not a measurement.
{"film": "amorphous La₂Si₂O₇", "guest": "Mo", "charge": "0", "method": "Plane-wave PAW DFT in our DFT code, at Γ, in fixed periodic cells with one added atom of the guest. Many starts were proposed by a learned potential, and r²SCAN found every structure here, with a cutoff of 330 eV, coarse grids and a held total spin. Energies are single points at those structures, with a free spin and the program's search for lower electronic states, in r²SCAN, r²SCAN+rVV10 and PBEsol at 570 eV, and in HSE06 and DD-PBE0 at 510 eV. (The cutoffs are smooth, and the program's warnings quote their upper ends, 10% higher.) Another method may prefer another site, spin or path than r²SCAN's. DD-PBE0 is PBE0 with 1/ε∞ of exact exchange, here 0.31. A full shell with a wide gap was tested for a magnetic state only in r²SCAN. There is no spin–orbit coupling, and no thermal or zero-point term. A cell's highest filled and lowest empty Kohn–Sham levels are given where they lie at the guest, shifted for its images, which can put them outside the gap.", "cells": "The film is modelled by 6 periodic cells, with no surface, which were chosen from 8 for a low energy, a wide gap and few dangling bonds. First the learned potential PET-MAD-S 1.6 quenched them from the melt at a median rate of about 70 K/ps, with springs to keep hot anions from pairing. r²SCAN, in an earlier build of our DFT code, then aged each by keeping whichever of over 100 local disturbances lowered it, and r²SCAN+rVV10 relaxed it to zero stress. This record uses 2 of them.", "check_against_measurements": "This film and charge haven't been checked. In the method's main check, which it missed, singly charged ions' barriers in SiO₂ and As₂Se₃ were about a quarter too low. Six looser comparisons were from 56% too low to 31% too high, and four disputed or doubtful measurements were missed by factors of 2 to 9.", "known_errors": "Cells' barriers scatter by a median 21% of their mean. A missed chain leaves a barrier too high, and a missed site too low. Searched twice as hard from another seed, 11 barriers under 2.8 eV moved by a mean of 7% (37% at worst). Higher ones are usually too high: 11 moved by a mean of 12% (39% at worst), mostly downwards. The RPA, at r²SCAN's structures, differed from 113 full shells' barriers by a mean of 4%, and VASP's r²SCAN from 14 barriers by 1%. In cells four times as large, 9 barriers at charge +1 moved by a mean of 1.4%, and 3 other saddles weren't found again. Real films have rarer and deeper traps, and other defects, than a few small cells do.", "film_alone": {"atoms_in_a_cell": {"La": 20, "O": 70, "Si": 20}, "density_g_per_cm3": 4.71, "r²SCAN_permittivity_at_Γ_as_a_median_of_three_cells": {"static": 13.55, "optical": 3.24}, "gap_at_Γ_eV": {"r²SCAN": 4.78, "r²SCAN+rVV10": 4.72, "PBEsol": 4.19, "HSE06": 6.01, "DD-PBE0": 7.32}}, "definitions": "A cell's barrier is the highest top on the lowest chain of hops found that takes the guest from its lowest site to a site at least 10 Å away, and counts from the lowest site. The search, in r²SCAN, pulled the guest from the low sites in many directions, ran elastic bands between some of them, converged the saddles that mattered, and relaxed to both sides of each. The other methods were run only at the first site and r²SCAN's one or two highest tops, so they can miss their own highest. It's that atom's own barrier, with no field and no other defect. The charge is the whole cell's, and the barrier has no correction for its images. The film's strain energy is that of its atoms as they stand, with the guest taken away, over the untouched film. Its lasting change compares the last site with the first, each emptied and relaxed. Two of the film's atoms count as bonded up to 0.33 Å over their covalent radii's sum, unless both are Si, Ge, B or P and they share two or more N, O or C neighbours. A bond is listed as broken or made only if their distance also changes by over 0.5 Å, and a metal's contacts with metals, Si or Ge aren't listed.", "this_charge's_mean_energy_over_the_stablest_at_mid-gap_eV": {"r²SCAN": 3.96, "HSE06": 4.52}, "mean_barrier_eV": {"r²SCAN": 2.68, "r²SCAN+rVV10": 2.72, "PBEsol": 2.34, "HSE06": 2.72, "DD-PBE0": 2.84}, "methods_spread_percent_of_r²SCAN's": 19, "methods_agree_on_the_cells'_order": false, "rates": {"about": "log₁₀ of the rate a second of such a move, from each method's mean barrier, with an assumed prefactor of 10¹³ a second, no field, and the film and the charge unchanged. An error of 0.2 eV is 1.5 powers of ten at 400 °C.", "100 °C": {"r²SCAN": -23.2, "r²SCAN+rVV10": -23.7, "PBEsol": -18.6, "HSE06": -23.7, "DD-PBE0": -25.4, "r²SCAN's_slowest_and_fastest_cells": [-24.2, -22.2]}, "400 °C": {"r²SCAN": -7.1, "r²SCAN+rVV10": -7.4, "PBEsol": -4.5, "HSE06": -7.4, "DD-PBE0": -8.3, "r²SCAN's_slowest_and_fastest_cells": [-7.6, -6.5]}}, "by_cell": {"cell 1": {"search": "10 paths that a learned potential proposed, 530 pulls (15 of them drawing together atoms of the film that had lost a bond) and 20 bands met 204 sites and 58 converged saddles, in 21,474 force calls, of which the last 4,474 gained little or nothing.", "barrier_eV": {"r²SCAN": 2.75, "r²SCAN+rVV10": 2.78, "PBEsol": 2.21, "HSE06": 2.81, "DD-PBE0": 2.93}, "r²SCAN": {"lowest_site": {"film's_bonds_changed": {"broken": {"La–O": 11, "Si–O": 2}, "made": {"La–O": 12, "Si–O": 1}}, "neighbours_Å": "O 2.07, O 2.19, O 2.40, O 2.45, Si 2.57", "guest's_Bader_charge_e": 1.05, "cell's_moment_μB": 4.0, "guest's_Hirshfeld_moment_μB": 3.2, "highest_filled_level": {"over_the_film's_valence_edge_eV": 2.51, "share_on_the_guest": 0.67}, "lowest_empty_level": {"over_the_film's_valence_edge_eV": 4.5, "share_on_the_guest": 0.39}, "film's_strain_energy_eV": 5.29, "atoms_within_3.6_Å_of_the_guest_xyz": "O 1.68 0.22 1.18; O -1.77 0.42 -1.22; O -0.40 2.35 -0.21; O -1.03 0.25 2.22; Si 1.50 -0.63 -1.99; Si -1.46 2.05 -1.38; O -0.99 -2.36 2.21; O 2.65 0.59 -2.03; Si 2.13 1.36 2.31; Si -1.80 -1.07 2.72; La 1.39 -1.69 2.74; O 0.69 -0.81 -3.43"}, "highest_top": {"distance_from_the_lowest_site_Å": 6.6, "film's_bonds_changed_since_then": {"broken": {"La–O": 14, "Si–O": 1}, "made": {"La–O": 16, "Si–O": 3}}, "neighbours_Å": "O 2.16, O 2.16, O 2.28, O 2.63, La 2.84, La 2.85", "guest's_Bader_charge_e": 0.61, "cell's_moment_μB": 4.0, "guest's_Hirshfeld_moment_μB": 2.78, "highest_filled_level": {"over_the_film's_valence_edge_eV": 3.63, "share_on_the_guest": 0.55}, "lowest_empty_level": {"over_the_film's_valence_edge_eV": 4.72, "share_on_the_guest": 0.28}, "film's_strain_energy_eV": 1.55, "atoms_within_3.6_Å_of_the_guest_xyz": "O 0.99 -1.62 -1.04; O 0.74 1.54 1.33; O -1.64 -0.30 -1.56; O -0.45 2.15 -1.45; La 2.01 1.83 -0.84; La -0.20 -2.72 0.83; Si -1.66 1.27 -2.06; Si 0.39 1.28 2.91; O -1.64 -1.51 2.32; La -1.28 3.09 0.96; O 0.90 -0.15 3.42; O -1.21 1.48 2.99; La -0.42 -2.31 -2.70"}, "hops": [{"top_eV": 2.05, "neighbours_at_the_top_Å": "O 2.14, O 2.27, O 2.32, O 2.44", "next_site_eV": 1.68, "neighbours_there_Å": "O 2.11, O 2.12, O 2.40, O 2.51, La 3.03, La 3.64", "guest_moves_Å": 1.1, "film's_largest_move_Å": 1.7, "lesser_sites_passed": 3}, {"top_eV": 1.92, "top_is": "the highest point of a pull or a band, as no saddle converged", "neighbours_at_the_top_Å": "O 2.07, O 2.15, O 2.33, O 2.42, La 2.97", "next_site_eV": 1.19, "neighbours_there_Å": "O 2.11, O 2.17, O 2.63, O 2.68", "guest_moves_Å": 1.0, "film's_largest_move_Å": 1.1, "lesser_sites_passed": 1}, {"top_eV": 2.1, "neighbours_at_the_top_Å": "O 2.13, O 2.21, La 2.83", "next_site_eV": 1.01, "neighbours_there_Å": "O 2.10, O 2.17, O 2.27, La 3.12, La 3.55", "guest_moves_Å": 3.5, "film's_largest_move_Å": 0.4, "lesser_sites_passed": 1}, {"top_eV": 2.75, "neighbours_at_the_top_Å": "O 2.16, O 2.16, O 2.28, O 2.63, La 2.84, La 2.85", "next_site_eV": 1.66, "neighbours_there_Å": "O 2.15, O 2.23, O 2.34, O 2.39, La 2.94, La 2.94, La 3.30", "guest_moves_Å": 5.1, "film's_largest_move_Å": 1.3, "lesser_sites_passed": 5}, {"top_eV": 2.6, "neighbours_at_the_top_Å": "O 2.14, O 2.27, O 2.44, O 2.49, La 3.73", "next_site_eV": 1.46, "neighbours_there_Å": "O 2.01, O 2.17, O 2.29, Si 2.43, O 2.57", "guest_moves_Å": 1.3, "film's_largest_move_Å": 0.9, "lesser_sites_passed": 1}, {"top_eV": 2.22, "top_is": "a site with next to no barrier beside it", "neighbours_at_the_top_Å": "O 2.07, O 2.15, O 2.70, La 2.94", "next_site_eV": 2.22, "neighbours_there_Å": "O 2.07, O 2.15, O 2.70, La 2.94", "guest_moves_Å": 1.7, "film's_largest_move_Å": 0.9}], "film's_bonds_changed_at_the_end": {"broken": {"La–O": 13, "Si–O": 1}, "made": {"La–O": 12, "Si–O": 2}}, "lasting_change_in_the_film_eV": -0.25}}, "cell 2": {"search": "7 paths that a learned potential proposed, 210 pulls and 10 bands met 145 sites and 28 converged saddles, in 10,351 force calls, of which the last 4,242 gained little or nothing.", "barrier_eV": {"r²SCAN": 2.61, "r²SCAN+rVV10": 2.66, "PBEsol": 2.48, "HSE06": 2.64, "DD-PBE0": 2.75}, "r²SCAN": {"lowest_site": {"film's_bonds_changed": {"broken": {"La–O": 2}, "made": {"La–O": 3}}, "neighbours_Å": "O 2.03, O 2.15, O 2.30, La 3.64", "guest's_Bader_charge_e": 0.39, "cell's_moment_μB": 4.0, "guest's_Hirshfeld_moment_μB": 3.06, "highest_filled_level": {"over_the_film's_valence_edge_eV": 2.81, "share_on_the_guest": 0.51}, "lowest_empty_level": {"over_the_film's_valence_edge_eV": 4.33, "share_on_the_guest": 0.47}, "film's_strain_energy_eV": 1.28, "atoms_within_3.6_Å_of_the_guest_xyz": "O 0.06 1.27 -1.59; O 0.05 -1.24 1.76; O -1.69 0.98 1.22; Si 1.31 -0.68 2.59; O 1.23 0.99 2.63; La -2.25 1.90 -1.02; La -1.13 -2.99 0.35; La -0.04 -0.29 -3.31; O -0.50 3.32 0.00; Si -2.81 -0.03 1.89; La 1.77 2.78 -0.86; O 1.01 -3.23 -0.53; O -2.69 -1.64 1.57; O 3.22 0.55 -1.47"}, "highest_top": {"distance_from_the_lowest_site_Å": 4.8, "film's_bonds_changed_since_then": {"broken": {"La–O": 9}, "made": {"La–O": 4}}, "neighbours_Å": "O 2.01, O 2.08, La 2.82, La 2.97", "guest's_Bader_charge_e": 0.54, "cell's_moment_μB": 4.0, "guest's_Hirshfeld_moment_μB": 3.05, "highest_filled_level": {"over_the_film's_valence_edge_eV": 3.08, "share_on_the_guest": 0.56}, "lowest_empty_level": {"over_the_film's_valence_edge_eV": 4.28, "share_on_the_guest": 0.41}, "film's_strain_energy_eV": 2.93, "atoms_within_3.6_Å_of_the_guest_xyz": "O -0.11 -1.86 -0.75; O 0.29 1.84 0.92; La -2.54 1.20 0.28; Si 0.61 -2.77 0.39; O -2.27 -0.88 1.51; La 2.78 0.83 0.64; O -2.48 -0.83 -1.75; O 2.70 -0.38 -1.75; O 0.39 -2.62 2.01; O 2.21 -2.48 0.20; Si 0.53 3.35 0.31"}, "hops": [{"top_eV": 1.93, "neighbours_at_the_top_Å": "O 2.13, O 2.27, O 2.39, O 2.69, La 2.86, La 2.94, La 3.55", "next_site_eV": 1.41, "neighbours_there_Å": "O 2.17, O 2.19, O 2.21, O 2.23, La 2.87", "guest_moves_Å": 3.5, "film's_largest_move_Å": 1.1, "lesser_sites_passed": 2}, {"top_eV": 2.61, "neighbours_at_the_top_Å": "O 2.01, O 2.08, La 2.82, La 2.97", "next_site_eV": 0.5, "neighbours_there_Å": "O 1.98, O 2.23, O 2.25, Si 2.52", "guest_moves_Å": 5.4, "film's_largest_move_Å": 1.0, "lesser_sites_passed": 6}, {"top_eV": 2.18, "neighbours_at_the_top_Å": "O 2.12, Si 2.28, O 2.35, O 2.39, O 2.71, La 3.07", "next_site_eV": 1.37, "neighbours_there_Å": "O 2.07, O 2.31, O 2.39, O 2.40, Si 2.56, O 2.79, La 3.21", "guest_moves_Å": 3.8, "film's_largest_move_Å": 1.0, "lesser_sites_passed": 1}, {"top_eV": 1.98, "neighbours_at_the_top_Å": "O 2.06, O 2.22, O 2.37, O 2.62, Si 3.21", "next_site_eV": 1.15, "neighbours_there_Å": "O 2.08, O 2.10, O 2.15, O 2.23", "guest_moves_Å": 1.5, "film's_largest_move_Å": 1.1, "lesser_sites_passed": 1}, {"top_eV": 1.7, "neighbours_at_the_top_Å": "O 2.04, O 2.10, O 2.12, La 3.13", "next_site_eV": 0.7, "neighbours_there_Å": "O 2.14, O 2.15, O 2.36, La 3.15", "guest_moves_Å": 1.4, "film's_largest_move_Å": 1.2, "lesser_sites_passed": 2}, {"top_eV": 1.38, "neighbours_at_the_top_Å": "O 2.10, O 2.27, O 2.48, O 2.53, La 2.96, La 3.03, La 3.52", "next_site_eV": 1.24, "neighbours_there_Å": "O 2.06, O 2.14, O 2.43, La 2.94, La 3.00", "guest_moves_Å": 1.3, "film's_largest_move_Å": 0.7}], "film's_bonds_changed_at_the_end": {"broken": {"La–O": 5}, "made": {"La–O": 2, "Si–O": 1}}, "lasting_change_in_the_film_eV": 0.0}}}, "run_times": ["further relaxations at one charge, in r²SCAN at the searches' cutoff, in our DFT code, 2 runs (111 atoms): 5,717 to 8,432 s each on 16 vCPUs (Intel Xeon).", "a stretch of the search for hops, in r²SCAN at the searches' cutoff, in our DFT code, 4 runs (111 atoms): 610 to 4,066 s each on one H100.", "searches for saddles and their ends with a learned potential, and not DFT, 4 runs (111 atoms): 835 to 1,079 s each on one shared H100.", "saddles from proposed paths, in r²SCAN at the searches' cutoff, in our DFT code, 2 runs (111 atoms): 488 to 601 s each on one H100.", "bands that could complete a lower chain, in r²SCAN at the searches' cutoff, in our DFT code, 2 runs (111 atoms): 113 to 160 s each on one H100.", "single points in r²SCAN, with the search for lower states, in our DFT code, 7 runs (110 to 111 atoms): 72 to 3,059 s each on 8 vCPUs (AMD EPYC, Intel Xeon).", "single points in r²SCAN, then r²SCAN+rVV10, then PBEsol, with the search for lower states, in our DFT code, 5 runs (111 atoms): 269 to 1,379 s each on 8 vCPUs (AMD EPYC, Intel Xeon).", "single points in HSE06, then DD-PBE0, with the search for lower states, in our DFT code, 5 runs (111 atoms): 32 to 60 s each on one H100.", "relaxations of the film with the guest taken out, in r²SCAN at the searches' cutoff, in our DFT code, 2 runs (110 atoms): 802 to 1,136 s each on 4 vCPUs (Intel Xeon).", "a stretch of the search for hops, in r²SCAN at the searches' cutoff, in our DFT code (111 atoms): 8,830 s on 16 vCPUs (Intel Xeon)."]}